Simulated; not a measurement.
{"formula": "C8H8OS2", "space_group": "P2_1", "property": "relaxed structure and formation energy", "method": {"name": "r²SCAN+rVV10", "program": "dft", "known_error": "On molecular and organic crystals with hydrogen in our tests, none with a Hubbard U, it put 14 formation energies 0.1 eV per atom below their measured enthalpies, and made volumes 5% too small, on average. Its competing phases and elements may have used any of our builds. Put on one zero, their energies agreed within 0.13 meV per atom in nine of ten, but about one magnetic run in fifty ended in another state."}, "notes": ["The hull is built from a list of measured and predicted phases of these elements, in the same method. Most of those were relaxed by a learned potential and then loosely by DFT, which in a few left the potential's cell as it was.", "The formation energy leaves out zero-point energy, which matters with so much hydrogen.", "The cohesive energy is relative to free atoms, and not to free molecules.", "An organic compound can lie far above the hull and still keep, since its bonds change only over high barriers.", "The groups are judged by their atoms' distances, and leave out bonds to metals.", "A label such as C1 counts that element's sites, in the structure's order.", "The formation energy is relative to graphite, H₂ molecules, O₂ molecules and orthorhombic S₈.", "Our list of phases has no other structure of this formula, so none was compared.", "In a crystal of molecules, the gap in r²SCAN+rVV10 was typically 35 to 45% narrower than by G₀W₀ in our tests."], "values": {"formation_energy_eV_per_atom": -0.095, "energy_above_hull_meV_per_atom": 175, "cohesive_energy_eV_per_atom": 4.8, "band_gap_eV": 3.68, "gap_is_direct": false, "least_direct_gap_eV": 3.93, "density_g_per_cm3": 1.59, "volume_Å3_per_atom": 10.15, "magnetic_order": "none", "covalent_groups_of_non_metals_per_formula_unit": {"C8H8OS2": 1}, "dimensions_of_bonding": 0, "is_polar": true, "nearest_neighbours_Å": {"C–H": 1.08, "C–C": 1.39, "O–S": 1.49, "C–S": 1.85}, "neighbours": {"C1, C2, C3 and C4": "1 H at 1.08 to 1.09 Å and 2 C at 1.39 Å (C–C–C 120°)", "C5 and C6": "3 C at 1.39 to 1.49 Å", "C7 and C8": "2 H at 1.09 Å (109° apart), 1 C at 1.48 to 1.49 Å and 1 S at 1.85 Å (C–C–S 110 to 112°)", "H1, H2, H3, H4, H5, H6, H7 and H8": "1 C at 1.08 to 1.09 Å", "O": "1 S at 1.49 Å", "S1": "1 O at 1.49 Å, 1 C at 1.85 Å (O–S–C 105°) and 1 S at 2.14 Å", "S2": "1 C at 1.85 Å and 1 S at 2.14 Å (C–S–S 104°)"}, "lowest_mixture_of_other_formulas": [{"formula": "CH4", "space_group": "I-43m", "share_of_atoms": 0.395, "formation_energy_eV_per_atom": -0.258, "structure_is_from": "the Materials Project"}, {"formula": "C", "share_of_atoms": 0.342}, {"formula": "H2O", "space_group": "R-3", "share_of_atoms": 0.158, "formation_energy_eV_per_atom": -1.067, "structure_is_from": "the Materials Project"}, {"formula": "S", "share_of_atoms": 0.105}], "energy_above_that_mixture_meV_per_atom": 175}, "measured": ["Measured at 300 K: a = 7.712 Å, b = 4.705 Å, c = 11.636 Å and β = 102.59° (Boyd et al., Chemical Communications, 2002; COD 7111220). The relaxed volume is 6.4% smaller. In the measured cell, the relaxed fractional coordinates put every atom but H within 0.11 Å of its measured place, and every H within 0.30 Å. A measured place of H is often rough, above all where it was found with X-rays, which hardly see H and put it too near the atom that it is bonded to.", "Measured: volume 10.84 Å³/atom (300 K, diffraction)."], "structure": {"cell": {"a": 7.531, "b": 4.576, "c": 11.511, "beta": 103.52}, "sites": [["C", "2a", -0.0024, 0, 0.218], ["C", "2a", 0.0454, 0.0874, 0.337], ["C", "2a", 0.0866, 0.1202, 0.1361], ["C", "2a", 0.1799, 0.2975, 0.3738], ["C", "2a", 0.2224, 0.33, 0.1726], ["C", "2a", 0.2677, 0.4221, 0.2919], ["C", "2a", 0.326, 0.4568, 0.0895], ["C", "2a", 0.4165, 0.6388, 0.3294], ["H", "2a", 0.023, 0.4916, 0.5992], ["H", "2a", 0.0522, 0.0503, 0.0433], ["H", "2a", 0.1071, 0.3349, 0.81], ["H", "2a", 0.2168, 0.3706, 0.4659], ["H", "2a", 0.2876, 0.3608, 0.0004], ["H", "2a", 0.3098, 0.6938, 0.0815], ["H", "2a", 0.4049, 0.8333, 0.2731], ["H", "2a", 0.4341, 0.7061, 0.4224], ["O", "2a", 0.3538, 0.6957, 0.6069], ["S", "2a", 0.3613, 0.9737, 0.6744], ["S", "2a", 0.4267, 0.884, 0.8625]], "relaxed_in": "r²SCAN+rVV10", "before_relaxation": {"source": "a measured one from the Crystallography Open Database", "space_group": "P2_1", "cell": {"a": 7.712, "b": 4.705, "c": 11.636, "beta": 102.59}, "sites": [["C", "2a", 0.0059, 0, 0.2182], ["C", "2a", 0.0485, 0.0862, 0.3339], ["C", "2a", 0.0983, 0.1097, 0.1385], ["C", "2a", 0.1791, 0.28, 0.3716], ["C", "2a", 0.2312, 0.307, 0.1756], ["C", "2a", 0.272, 0.3978, 0.2924], ["C", "2a", 0.3363, 0.4346, 0.0925], ["C", "2a", 0.4196, 0.6025, 0.3312], ["H", "2a", 0.0131, 0.5106, 0.6128], ["H", "2a", 0.0709, 0.0506, 0.0604], ["H", "2a", 0.0846, 0.3686, 0.8065], ["H", "2a", 0.2069, 0.3345, 0.4503], ["H", "2a", 0.2949, 0.354, 0.0146], ["H", "2a", 0.3153, 0.6379, 0.0869], ["H", "2a", 0.3996, 0.7694, 0.2811], ["H", "2a", 0.4217, 0.6623, 0.4112], ["O", "2a", 0.3603, 0.6717, 0.6126], ["S", "2a", 0.3672, 0.946, 0.6752], ["S", "2a", 0.4248, 0.8696, 0.8589]]}}, "notes_on_the_results": {"notes": ["DFT reaches this structure both by itself and after a learned potential has taken the relaxation's first steps. No distortion of lower symmetry was looked for, except any that an order of spins or orbitals brings, so the crystal may be unstable against one.", "Its volume ends 6% smaller than in the measured structure from which it began. The calculation leaves out thermal and zero-point expansion.", "The strongest bonds, judged by their lengths, form separate C₈H₈OS₂ groups, and the shortest contact between those is H–O at 2.26 Å. Between atoms other than H it is C–O at 3.07 Å.", "No moments survive from a start with parallel spins.", "The band gap is indirect, from the zone-boundary point k = (0.5, 0.5, −0.5) to the zone-boundary point k = (0.5, 0, 0). The least direct gap lies at Γ. Here k is in the reciprocal axes of the conventional cell."]}, "run_times": {"relaxation_and_ground_state": ["The learned potential PET-MAD, first guess at the structure, which DFT may not use (38 atoms): 31 s on 4 vCPUs (Intel Xeon).", "r²SCAN+rVV10 single point, 2 runs (38 atoms, 24 k-points, spin-polarised): 9 to 18 s each on 16 vCPUs.", "r²SCAN+rVV10 relaxation, 4 runs (38 atoms): from 21 s (18 k-points, 11 steps) to 44 s (24 k-points, 14 steps) on 16 vCPUs (Intel Xeon), summing to 1.9 min.", "r²SCAN+rVV10 single point with band energies, 2 runs (38 atoms, 24 k-points): 18 s (bands at 70 k-points) and 23 s (bands at 41 k-points) on 16 vCPUs (Intel Xeon).", "Together these used 50 vCPU-minutes."]}}